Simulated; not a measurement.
{"formula": "LaPtAu", "space_group": "Imm2", "property": "relaxed structure and formation energy", "method": {"name": "r²SCAN", "program": "our DFT code", "known_error": "On alloys and other crystals with few anions or none in our tests, it missed measured formation enthalpies by 0.05 eV per atom and volumes by 1.5% on average. Its competing phases and elements may have used any of our builds. Put on one zero, their energies agreed within 0.13 meV per atom in nine of ten, but about one magnetic run in fifty ended in another state."}, "notes": ["DFT took every step of the relaxation. No distortion of lower symmetry was looked for, except any that an order of spins or orbitals brings, so the crystal may be unstable against one.", "The values with spin–orbit coupling rest on a further run, with no atom moved. All the others leave it out. In our tests on six compounds, our DFT code and VASP differed by 0.01 eV per atom on average in the coupling's effect on the formation energy.", "The hull is built from a list of measured and predicted phases of these elements, in the same method. Most of those were relaxed by a learned potential and then loosely by DFT, which in a few left the potential's cell as it was.", "In our tests the cohesive energies of 22 transition metals missed by 0.4 eV per atom on average, and a compound carries its elements' errors in proportion.", "The states at the Fermi level are averaged over about 0.1 eV.", "A label such as La1 counts that element's sites, in the structure's order.", "The formation energy is relative to double hcp La, fcc Pt and fcc Au."], "caution": "Some of these results are doubtful; see the notes after them.", "structure": {"cell": {"a": 4.245, "b": 7.481, "c": 8.832}, "sites": [["La", "2a", 0, 0, 0], ["La", "2b", 0, 0.5, 0.0689], ["Pt", "4d", 0, 0.2257, 0.4089], ["Au", "4d", 0, 0.2924, 0.7125]], "relaxed_in": "r²SCAN", "before_relaxation": {"source": "a calculated one from the Alexandria database", "space_group": "Imm2", "cell": {"a": 4.264, "b": 7.468, "c": 8.925}, "sites": [["La", "2a", 0, 0, 0], ["La", "2b", 0, 0.5, 0.0706], ["Pt", "4d", 0, 0.2249, 0.4106], ["Au", "4d", 0, 0.2921, 0.713]]}}, "values": {"formation_energy_eV_per_atom": -0.993, "energy_above_hull_meV_per_atom": 47, "cohesive_energy_eV_per_atom": 5.34, "band_gap_eV": 0.0, "states_at_fermi_level_per_eV_per_atom": 0.53, "unenhanced_sommerfeld_coefficient_mJ_per_K2_per_mol_of_atoms": 1.26, "density_g_per_cm3": 12.58, "volume_Å3_per_atom": 23.37, "magnetic_order": "none", "formation_energy_with_spin_orbit_eV_per_atom": -0.972, "band_gap_with_spin_orbit_eV": 0.0, "states_at_fermi_level_with_spin_orbit_per_eV_per_atom": 0.51, "dimensions_of_bonding": 3, "is_polar": true, "nearest_neighbours_Å": {"Pt–Au": 2.73, "La–Pt": 3.06}, "neighbours": {"La1": "4 Pt at 3.06 Å, 6 Au (4 at 3.23 and 2 at 3.35 Å) and 2 La at 3.79 Å", "La2": "6 Pt (4 at 3.06 and 2 at 3.64 Å), 6 Au (4 at 3.30 and 2 at 3.51 Å) and 2 La at 3.79 Å", "Pt": "3 Au (1 at 2.73 and 2 at 2.74 Å), 5 La (4 at 3.06 and 1 at 3.64 Å) and 1 Pt at 3.38 Å", "Au": "3 Pt (1 at 2.73 and 2 at 2.74 Å), 1 Au at 3.11 Å and 6 La at 3.23 to 3.51 Å"}, "lowest_mixture_of_other_formulas": [{"formula": "La4Pt3Au5", "space_group": "Pm", "share_of_atoms": 0.8, "formation_energy_eV_per_atom": -1.0, "structure_is_by_analogy": true}, {"formula": "La7Pt16", "space_group": "I-42m", "share_of_atoms": 0.153, "formation_energy_eV_per_atom": -1.148, "structure_is_by_analogy": true}, {"formula": "La3Pt4", "space_group": "R-3", "share_of_atoms": 0.047, "formation_energy_eV_per_atom": -1.23, "structure_is_from": "the Materials Project"}], "energy_above_that_mixture_meV_per_atom": 40}, "notes_on_the_results": {"notes": ["Started from a learned potential's guess instead, DFT relaxes the crystal into another form, which isn't clearly lower.", "The crystal lies 47 meV per atom above another structure of this formula, one from our own calculations in space group Pnma. That structure has a formation energy of −1.041 eV per atom and 22.6 Å³ per atom, and is listed with 12 atoms in its primitive cell. On its own mesh of k-points, that structure's gap is zero in r²SCAN.", "No lower state came from starting with parallel or opposed spins."]}, "run_times": {"relaxation_and_ground_state": ["The learned potential PET-MAD, first guess at the structure, which DFT may not use (6 atoms): 9 s on 4 vCPUs (Intel Xeon).", "Our DFT code, r²SCAN single point, 16 runs: from 13 s (6 atoms, 288 k-points, light settings) to 55 s (12 atoms, 128 k-points, spin-polarised, light settings) on 4 vCPUs (Intel Xeon), summing to 7.0 min.", "Our DFT code, r²SCAN single point, 6 runs (12 atoms, spin-polarised, light settings): from 9 s to 39 s (both of those: 128 k-points) on 16 vCPUs, summing to 2.1 min.", "Our DFT code, r²SCAN relaxation, 4 runs (6 atoms): from 13 s (135 k-points, 4 steps) to 41 s (288 k-points, 7 steps) on 4 vCPUs (Intel Xeon), summing to 2.2 min.", "Our DFT code, r²SCAN relaxation, 2 runs (6 atoms, 5 steps): 13 s (640 k-points) and 17 s (720 k-points) on 16 vCPUs.", "Our DFT code, r²SCAN single point with band energies (6 atoms, 360 k-points, bands at 286 k-points): 24 s on 16 vCPUs (Intel Xeon).", "Our DFT code, r²SCAN single point with density of states (6 atoms, 144 k-points, 1,152-point k-mesh for the density of states): 22 s on 4 vCPUs (Intel Xeon).", "Our DFT code, r²SCAN+SOC single point with density of states (6 atoms, 144 k-points, 1,152-point k-mesh for the density of states): 17 s on 16 vCPUs (AMD EPYC).", "Together these used 92 vCPU-minutes."]}}